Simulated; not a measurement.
{"formula": "LiIn2GaI4", "space_group": "P2/m", "property": "refractive index and optical absorption", "method": {"name": "r²SCAN+rVV10 by independent particles, moved to HSE06's gap, without excitons, local fields, phonons or spin–orbit coupling", "program": "dft", "known_error": "In our tests on 54 crystals with direct gaps over 1.2 eV, it missed the refractive index measured below the gap by 3% on average, while Abbe numbers were about a quarter too high, and absorption near the edge was often only half the measured."}, "notes": ["If p, d or f levels of I form a band edge, spin–orbit coupling mixes them, which can brighten a weak or forbidden transition, though not one that parity forbids, and can shrink the spread between polarisations.", "The onsets share the error of HSE06's gap. In our tests on 31 oxides and halides of Zn, Cd, Ga, In, Ge, Sn or Sb, HSE06's gap was nearly always narrower than the measured one, by 0.55 eV on average."], "caution": "Some of these results are doubtful; see the notes after them.", "values": {"refractive_index_at_long_wavelengths": 2.62, "electronic_permittivity": 6.89, "refractive_index_at_589_nm": 3.0, "refractive_index_at_589_nm_by_polarisation": {"at 6° from a": 2.94, "along b": 2.95, "nearly perpendicular to the ab plane": 3.13}, "birefringence_at_long_wavelengths": 0.093, "birefringence_at_589_nm": 0.19, "abbe_number": null, "onset_of_direct_absorption_at_1_per_μm_eV": 1.69, "onset_above_band_gap_eV": 0.32, "onset_of_direct_absorption_at_10_per_μm_eV": 2.67, "direct_absorption_at_589_nm_per_μm": 2.9, "efficiency_of_an_ideal_solar_cell_0.5_μm_thick_by_direct_absorption_percent": 22.9}, "structure": {"cell": {"a": 7.95, "b": 4.548, "c": 8.277, "beta": 108.28}, "sites": [["Li", "1a", 0, 0, 0], ["In", "1f", 0, 0.5, 0.5], ["In", "1g", 0.5, 0, 0.5], ["Ga", "1e", 0.5, 0.5, 0], ["I", "2m", 0.2463, 0, 0.7765], ["I", "2n", 0.2272, 0.5, 0.2162]], "relaxed_in": "r²SCAN+rVV10", "starting_structure": "a calculated one from the Alexandria database"}, "ground_state": {"method": "r²SCAN+rVV10", "program": "dft", "energy_above_hull_meV_per_atom": 87, "magnetic_order": "none"}, "notes_on_the_results": {"notes": ["Every transition is moved up by 0.30 eV, which makes the least direct gap 1.46 eV, as in HSE06. The band gap in HSE06 is 1.37 eV, and without phonons nothing is absorbed between the two.", "The transition across r²SCAN+rVV10's least direct gap, at Γ, is weak: its Kane energy 2|p|²/m is 0.81 eV, as a mean over polarisations. The first transition at that point whose mean Kane energy is 1 eV or more lies 0.42 eV higher.", "Some polarisation reaches 1 per μm at 1.58 eV, and at 1.91 eV all of them do, a spread of 0.32 eV. The first polarisation lies at 9° from a and the last perpendicular to the ab plane, 81° apart.", "Up to 8 eV, the mean ε₂, smoothed by 0.1 eV, has peaks of 11 at 4.1 eV and 4.8 at 7.5 eV.", "Light of 589 nm lies above the direct gap, so the index there is the real part of a complex one, which we haven't tested and which can change fast with the wavelength. The mean index rises by 0.2897 from 656 to 486 nm, for an Abbe number of 6.9, which doesn't count, since the crystal absorbs at or near those wavelengths.", "Sunlight (AM1.5G) offers 33.9 mA/cm² above the band gap of 1.37 eV, of which a film 500 nm thick on a mirror, with no reflection at its front, absorbs 23.3 by direct transitions. With only the radiative loss of a perfect absorber with that gap, a film's efficiency would be 22.9%.", "Spin–orbit coupling, which is left out, narrows the least direct gap by 0.06 eV, and may move the onsets by as much.", "The remaining notes are on the crystal's structure and ground state.", "At its size, the gap in r²SCAN+rVV10 is typically 20 to 40% too narrow, by our tests, and can be under half the real one."]}, "run_times": {"this_property": ["HSE06 single point with band energies (8 atoms, 54 k-points, bands at 1 k-point): 28 s on 16 vCPUs (Intel Xeon).", "r²SCAN+rVV10 single point with independent-particle optics (8 atoms, 54 k-points, 104 bands, k·p interpolation between the k-points): 2.5 min on 4 vCPUs (Intel Xeon).", "r²SCAN+rVV10 single point with independent-particle optics (8 atoms, 54 k-points, 1 k-point for the optics, 15 empty bands): 54 s on 4 vCPUs (Intel Xeon).", "Together these used 21 vCPU-minutes."]}}